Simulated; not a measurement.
{"material": "amorphous SiO₂/largely crystalline HfO₂ with an oxide layer of 75% Li and 25% Ca", "family": "dipole layers between amorphous silica and largely crystalline hafnia", "design": {"dopant": "Li", "codopant": "Ca", "share": 25}, "added_cations_1e14_per_cm2": {"Ca": 1.81, "Li": 5.44}, "method": "Learned potentials made this structure. NEP89 quenched the two films, and PET-MAD relaxed them, and then, with every mass set to 25 u, melted the middle of the stack at 5000 K, held it at 3200 K for 4.5 ps, cooled it to 1400 K in 9 ps and then to 100 K, and relaxed it. r²SCAN at 500 eV (PAW, Γ point, dipole correction) then relaxed it for up to 12 steps, towards 0.12 eV/Å. Atoms tagged 0 stayed where the potentials put them, and those tagged 2 moved as one body. The undoped stacks' and crystalline oxides' values were calculated beforehand in the DFT code, with the same PAW files. A threshold shift is the vacuum step of a blank, which is the same stack with a layer of HfO₂, less this stack's.", "check_against_measurements": "This method missed its check: for six elements, differences between mean shifts were 0.32 V off, where 0.25 was allowed and predicting no change gives 0.44. That supports a large change's direction, and not its size. The other quantities are unchecked. No measured shift was compared for Ca. No measured shift was compared for Li.", "limits": "There is no silicon channel, gate metal or fixed charge, and the layer was put at the interface by hand. The potentials have no explicit long-range electrostatics. PET-MAD's energies favour large dipoles more than r²SCAN's do, so it probably exaggerates differences between layers. The slab's free faces can set its gap. The melt's height is fixed by an assumed volume for each oxide, which the added thickness mostly repeats.", "note": "This is one small glass. Its step scatters from glass to glass by 0.6 to 1.2 V, depending on the layer, so only the mean of many is a prediction. A state's shares are as the DFT code divides it among the atoms, and another division would give other shares.", "zero_of_the_shifts": "The blank only adds HfO₂ to HfO₂, which should shift nothing, yet its vacuum step lies 0.26 ± 0.05 V from that of the stack with no layer, for an unknown cause. So the zero of these shifts is unsure by about that much, and those from the blank were mostly more negative than the measured ones.", "threshold_shift_of_all_cells_V": {"mean": -0.872, "standard_error": 0.086, "cells": 127, "mean_from_the_stack_with_no_layer": -0.613}, "r2SCAN": {"vacuum_step_hafnia_less_silica_eV": -1.473, "slab_gap_eV": 3.318, "highest_filled_state_shares": {"Si": 0.04, "O": 0.95, "Hf": 0.0, "Li": 0.0, "Ca": 0.01}, "lowest_empty_state_shares": {"Si": 0.0, "O": 0.4, "Hf": 0.59, "Li": 0.01, "Ca": 0.0}, "threshold_shift_V": -0.444, "largest_force_left_eV_per_angstrom": 0.366, "dopants": {"Ca": {"effective_coordination_number": 3.76, "oxygen_bond_angstrom": 2.311, "share_of_its_oxygens_on_Si": 0.89, "share_of_its_oxygens_on_Hf": 0.22}, "Li": {"effective_coordination_number": 3.39, "oxygen_bond_angstrom": 1.999, "share_of_its_oxygens_on_Si": 0.53, "share_of_its_oxygens_on_Hf": 0.63}}, "Si_O_Si_bridges": 40, "oxygens_on_one_Si": 16, "O_O_bonds": 0}, "structure_from_the_learned_potentials": {"cell_angstrom": [10.5, 10.5, 28.0], "elements": "Si Si O O Si O Si O O O O O Si O O O Si O O O O Si O O Si O O O O O Si O O O O O O Si O O Si O O O Si O O O O O O Si O Si O O O Si O Si Si O Si Si Si Si Si O Si O Si O O O O Hf O Hf O O Hf O O Hf Hf Hf O Hf Hf O Hf O O O O O O O O Hf Hf O O O Hf Hf O Hf O O O O O Hf O O Hf Hf O O O Hf O O O O O Hf O O O Hf Hf O O O O Hf Hf Hf O O O O Li Ca Li O Li O O O Li Ca Li Li O", "tags": "1110110010101001010011110011100110001110111001110010000001111010000001102221222211111211211112222121222122122211211222111121112111222122112121211111111111111", "positions_angstrom": [[8.453, 5.603, 12.364], [0.788, 5.405, 10.934], [9.585, 7.944, 10.003], [8.092, 8.083, 7.925], [0.268, 3.034, 9.236], [7.853, 7.075, 11.872], [3.524, 4.917, 7.95], [3.116, 3.634, 7.006], [1.474, 9.282, 9.72], [4.098, 6.416, 5.459], [4.105, 3.073, 11.589], [0.769, 2.7, 6.03], [0.461, 8.42, 10.727], [2.774, 8.664, 6.429], [2.64, 6.227, 7.592], [7.568, 1.412, 9.972], [5.498, 5.743, 6.091], [0.663, 4.618, 9.527], [1.29, 6.825, 5.503], [4.812, 10.078, 6.023], [3.731, 8.993, 11.074], [3.542, 4.533, 11.124], [1.234, 6.963, 10.955], [3.053, 0.886, 10.639], [6.309, 0.128, 6.217], [5.06, 5.32, 7.598], [8.015, 1.701, 12.468], [4.69, 9.006, 16.356], [3.501, 4.551, 9.502], [6.863, 2.955, 7.66], [2.055, 2.389, 6.986], [5.123, 2.09, 9.333], [3.772, 5.179, 14.176], [10.346, 6.828, 7.844], [1.585, 2.335, 8.544], [8.13, 5.674, 8.938], [7.613, 9.729, 11.804], [7.189, 0.742, 11.443], [5.59, 0.887, 11.533], [6.619, 6.899, 6.035], [8.1, 1.894, 14.132], [10.302, 2.35, 10.596], [5.655, 8.18, 12.575], [3.594, 10.123, 8.458], [2.75, 7.057, 6.198], [9.894, 5.207, 11.714], [4.535, 5.663, 11.613], [4.342, 10.341, 13.487], [6.418, 1.572, 5.458], [9.166, 7.465, 5.603], [7.455, 0.575, 14.818], [3.431, 10.082, 6.852], [10.021, 4.987, 6.092], [7.791, 7.989, 6.318], [2.642, 0.963, 6.488], [6.151, 4.342, 5.484], [6.517, 0.387, 7.802], [3.138, 4.505, 15.461], [0.253, 9.335, 12.0], [2.943, 9.891, 9.94], [4.439, 1.731, 10.766], [9.66, 3.036, 8.013], [4.235, 8.958, 12.643], [9.029, 7.041, 8.764], [10.364, 6.546, 6.233], [6.956, 3.012, 6.027], [6.589, 1.735, 8.688], [8.534, 3.008, 5.631], [9.867, 3.431, 6.438], [2.042, 4.713, 11.744], [7.264, 8.379, 12.672], [7.341, 9.453, 5.764], [6.003, 7.351, 22.536], [8.396, 9.1, 20.529], [3.196, 0.35, 22.484], [0.604, 7.82, 17.234], [5.674, 2.101, 20.725], [9.812, 0.347, 21.014], [6.003, 0.351, 22.536], [3.146, 9.102, 20.527], [6.08, 0.177, 16.191], [10.214, 6.668, 15.972], [2.834, 5.692, 16.575], [3.626, 8.944, 18.153], [0.728, 2.032, 15.748], [7.147, 9.1, 22.114], [7.684, 8.292, 14.222], [3.872, 2.116, 17.792], [4.561, 7.351, 21.01], [2.141, 9.16, 16.75], [8.53, 5.488, 18.355], [9.649, 2.086, 16.965], [7.725, 7.224, 17.507], [5.674, 5.6, 20.724], [3.145, 2.102, 20.527], [0.754, 0.348, 22.54], [3.145, 5.604, 20.527], [2.141, 7.368, 18.546], [8.444, 3.852, 22.488], [6.529, 4.018, 16.253], [1.899, 5.598, 22.114], [6.003, 3.852, 22.538], [0.424, 9.099, 20.726], [7.063, 4.109, 18.338], [7.148, 5.6, 22.115], [1.898, 2.098, 22.114], [8.759, 5.655, 13.929], [7.148, 2.1, 22.115], [0.753, 3.849, 22.542], [3.194, 3.851, 22.482], [4.174, 0.965, 16.054], [8.471, 4.84, 16.426], [8.395, 2.102, 20.53], [3.138, 9.935, 15.063], [1.569, 0.609, 14.634], [3.195, 7.351, 22.486], [9.811, 7.348, 21.015], [4.562, 3.852, 21.01], [4.222, 0.309, 18.758], [4.138, 3.889, 18.845], [4.674, 7.28, 18.799], [8.291, 2.18, 18.364], [0.423, 5.599, 20.728], [4.34, 3.61, 16.222], [9.656, 3.788, 18.917], [9.822, 7.286, 18.877], [0.423, 2.099, 20.729], [3.416, 5.785, 18.47], [1.678, 3.738, 15.245], [6.475, 1.978, 17.176], [0.755, 7.348, 22.539], [1.9, 9.097, 22.113], [9.811, 3.848, 21.015], [7.356, 4.563, 11.826], [8.444, 7.351, 22.489], [8.444, 0.349, 22.487], [6.906, 9.966, 17.784], [8.495, 9.059, 18.392], [4.563, 0.352, 21.011], [8.083, 6.772, 15.499], [5.673, 9.102, 20.724], [9.285, 0.448, 18.986], [8.395, 5.603, 20.529], [6.233, 5.851, 15.475], [8.614, 3.162, 11.142], [6.352, 5.813, 10.16], [0.627, 2.314, 18.724], [3.271, 8.161, 13.722], [3.047, 6.353, 12.911], [9.827, 9.259, 16.994], [1.962, 2.045, 17.455], [9.722, 2.1, 14.264], [10.19, 4.988, 15.088], [0.354, 0.967, 12.356], [4.608, 6.824, 14.997], [5.497, 4.736, 13.074], [7.164, 3.133, 14.595]]}, "structure_after_r2SCAN": {"cell_angstrom": [10.5, 10.5, 28.0], "elements": "Si Si O O Si O Si O O O O O Si O O O Si O O O O Si O O Si O O O O O Si O O O O O O Si O O Si O O O Si O O O O O O Si O Si O O O Si O Si Si O Si Si Si Si Si O Si O Si O O O O Hf O Hf O O Hf O O Hf Hf Hf O Hf Hf O Hf O O O O O O O O Hf Hf O O O Hf Hf O Hf O O O O O Hf O O Hf Hf O O O Hf O O O O O Hf O O O Hf Hf O O O O Hf Hf Hf O O O O Li Ca Li O Li O O O Li Ca Li Li O", "tags": "1110110010101001010011110011100110001110111001110010000001111010000001102221222211111211211112222121222122122211211222111121112111222122112121211111111111111", "positions_angstrom": [[8.4, 5.555, 12.169], [0.816, 5.432, 10.869], [9.582, 7.91, 10.025], [8.092, 8.083, 7.925], [0.267, 3.032, 9.228], [7.65, 6.983, 11.716], [3.524, 4.917, 7.95], [3.116, 3.634, 7.006], [1.388, 9.323, 9.629], [4.098, 6.416, 5.459], [4.057, 3.006, 11.584], [0.769, 2.7, 6.03], [0.48, 8.409, 10.679], [2.774, 8.664, 6.429], [2.64, 6.227, 7.592], [7.575, 1.398, 9.946], [5.498, 5.743, 6.091], [0.68, 4.612, 9.487], [1.29, 6.825, 5.503], [4.812, 10.078, 6.023], [3.631, 8.921, 10.956], [3.567, 4.5, 11.148], [1.324, 6.978, 10.844], [2.991, 0.873, 10.582], [6.309, 0.128, 6.217], [5.06, 5.32, 7.598], [7.837, 1.64, 12.418], [4.827, 8.958, 16.18], [3.576, 4.579, 9.513], [6.863, 2.955, 7.66], [2.055, 2.389, 6.986], [5.122, 2.118, 9.325], [3.45, 5.331, 14.13], [10.346, 6.828, 7.844], [1.585, 2.335, 8.544], [8.13, 5.674, 8.938], [7.62, 9.653, 11.662], [7.128, 0.654, 11.359], [5.527, 0.729, 11.392], [6.619, 6.899, 6.035], [7.898, 1.887, 14.059], [10.289, 2.347, 10.579], [5.57, 8.294, 12.544], [3.594, 10.123, 8.458], [2.75, 7.057, 6.198], [9.942, 5.368, 11.677], [4.586, 5.589, 11.671], [4.031, 10.428, 13.243], [6.418, 1.572, 5.458], [9.166, 7.465, 5.603], [7.266, 0.555, 14.747], [3.431, 10.082, 6.852], [10.021, 4.987, 6.092], [7.791, 7.989, 6.318], [2.642, 0.963, 6.488], [6.151, 4.342, 5.484], [6.517, 0.387, 7.802], [2.742, 4.605, 15.336], [0.324, 9.272, 11.991], [2.865, 9.89, 9.885], [4.391, 1.685, 10.722], [9.66, 3.036, 8.013], [4.11, 8.981, 12.518], [9.029, 7.041, 8.764], [10.364, 6.546, 6.233], [6.956, 3.012, 6.027], [6.589, 1.735, 8.688], [8.534, 3.008, 5.631], [9.867, 3.431, 6.438], [2.046, 4.724, 11.699], [7.192, 8.325, 12.536], [7.341, 9.453, 5.764], [6.258, 7.221, 22.186], [8.65, 8.97, 20.179], [3.45, 0.22, 22.134], [0.784, 7.446, 16.98], [5.929, 1.971, 20.375], [10.067, 0.217, 20.664], [6.257, 0.221, 22.187], [3.401, 8.972, 20.177], [5.946, 0.153, 16.16], [10.006, 6.184, 16.133], [2.305, 5.756, 16.456], [3.676, 8.77, 17.928], [0.529, 2.021, 15.63], [7.402, 8.97, 21.764], [7.676, 8.231, 14.067], [3.784, 2.038, 17.655], [4.816, 7.221, 20.66], [2.248, 8.902, 16.48], [8.89, 5.296, 17.986], [9.345, 2.033, 16.712], [7.738, 7.309, 17.307], [5.929, 5.47, 20.374], [3.4, 1.972, 20.177], [1.008, 0.217, 22.19], [3.4, 5.474, 20.178], [2.256, 7.253, 18.429], [8.698, 3.721, 22.138], [6.357, 3.966, 16.221], [2.154, 5.468, 21.765], [6.257, 3.722, 22.188], [0.678, 8.969, 20.377], [7.361, 3.819, 18.175], [7.403, 5.47, 21.765], [2.153, 1.968, 21.764], [8.579, 5.605, 13.759], [7.402, 1.969, 21.765], [1.008, 3.718, 22.192], [3.449, 3.72, 22.133], [4.014, 0.935, 15.864], [8.178, 4.736, 16.152], [8.65, 1.972, 20.18], [2.96, 10.008, 14.878], [1.354, 0.614, 14.499], [3.45, 7.221, 22.136], [10.066, 7.218, 20.665], [4.817, 3.721, 20.66], [4.38, 0.167, 18.422], [4.409, 3.799, 18.586], [4.769, 7.074, 18.392], [8.074, 1.851, 18.144], [0.678, 5.468, 20.378], [3.905, 3.813, 16.226], [10.056, 3.813, 18.572], [9.992, 7.16, 18.576], [0.677, 1.969, 20.38], [3.485, 5.596, 18.122], [1.37, 3.749, 15.047], [6.025, 2.03, 17.048], [1.01, 7.218, 22.189], [2.154, 8.967, 21.764], [10.066, 3.718, 20.666], [7.463, 4.417, 11.562], [8.699, 7.221, 22.139], [8.699, 0.219, 22.137], [7.29, 10.394, 17.65], [8.734, 8.985, 18.029], [4.817, 0.222, 20.662], [7.891, 6.683, 15.358], [5.928, 8.971, 20.374], [9.699, 0.336, 18.648], [8.65, 5.472, 20.18], [6.008, 5.821, 15.331], [8.518, 2.978, 10.994], [6.27, 5.552, 9.994], [0.425, 1.933, 18.453], [3.198, 8.163, 13.622], [2.797, 6.452, 12.785], [10.021, 8.939, 16.595], [1.838, 1.943, 17.248], [9.517, 2.148, 14.142], [9.904, 4.753, 14.826], [0.236, 0.922, 12.317], [4.474, 6.98, 14.765], [5.27, 4.922, 13.364], [6.885, 3.081, 14.525]]}, "run_times": ["melt and quench of 2 cells with the learned potential PET-MAD, 64 runs (157 atoms): 1,968 to 5,883 s each on 4 vCPUs (AMD EPYC, Intel Xeon).", "r²SCAN relaxation, 127 runs (157 atoms): 94 to 970 s each on 16 vCPUs (AMD EPYC, Intel Xeon).", "HSE06 single point, 4 runs (157 atoms): 369 to 795 s each on 16 vCPUs (AMD EPYC, Intel Xeon)."]}